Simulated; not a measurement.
{"material": "amorphous Al₆₂Ba₂₀Si₁₈ oxynitride with 34% N", "nominal_atomic_percent": {"Al": 27.27, "Ba": 8.8, "N": 19.05, "O": 36.97, "Si": 7.92}, "how_its_cells_were_made": "The learned potential PET-MAD-S 1.6 cooled 6 melts of about 100 atoms (starting temperature 3700 to 4300 K) at 82 to 96 K/ps, with its pressure corrected to DFT's, to 45% of their starting temperature, and then to 300 K in a few ps. VASP, in r²SCAN+rVV10 without spin, then relaxed each glass's atoms and volume at 0 K. Springs kept the hot anions from pairing. So fast a quench leaves more disorder than a real glass has, and the composition may really crystallise or unmix.", "cell": "Number 4 of 6. One cell's values scatter about the glass's.", "atoms_in_the_cell": {"Al": 27, "Ba": 9, "N": 19, "O": 37, "Si": 8}, "structure": {"method": "A learned potential's quench, last relaxed in r²SCAN+rVV10 by our DFT code.", "cubic_cell_side_angstrom": 10.97, "positions_angstrom": {"Al": [[2.39, 0.66, 0.39], [7.57, 9.6, 10.42], [7.98, 4.67, 4.12], [0.63, 6.46, 8.27], [6.51, 6.81, 9.64], [5.24, 8.27, 1.02], [2.23, 8.37, 1.27], [5.78, 0.45, 1.16], [3.48, 6.29, 9.82], [8.0, 10.82, 7.51], [10.8, 2.44, 0.84], [6.05, 8.76, 6.35], [3.37, 8.6, 4.44], [6.22, 2.05, 3.68], [8.28, 1.44, 10.1], [1.68, 5.73, 5.62], [2.53, 6.18, 2.77], [9.59, 2.55, 3.92], [9.99, 4.99, 2.47], [1.34, 5.08, 0.1], [5.81, 6.98, 3.75], [7.87, 3.0, 1.49], [7.61, 8.78, 2.12], [10.46, 0.88, 5.88], [5.43, 0.88, 6.16], [10.04, 4.37, 6.0], [8.74, 8.0, 7.85]], "Ba": [[0.26, 10.5, 9.06], [4.81, 3.19, 10.43], [10.21, 7.48, 0.14], [8.91, 4.39, 9.07], [10.4, 10.69, 2.13], [5.11, 4.91, 6.44], [4.35, 10.51, 9.22], [1.82, 3.02, 8.02], [2.51, 2.08, 3.79]], "N": [[9.91, 4.37, 4.17], [8.67, 9.25, 0.78], [5.62, 0.5, 4.38], [4.14, 0.88, 0.7], [7.76, 2.76, 4.38], [7.8, 9.53, 3.82], [2.4, 7.06, 8.48], [6.49, 7.22, 2.04], [3.75, 1.0, 6.77], [8.12, 4.72, 2.18], [1.21, 6.41, 4.0], [2.78, 4.62, 10.16], [5.88, 9.77, 2.02], [5.52, 4.68, 1.46], [0.29, 5.39, 6.83], [10.05, 1.51, 10.47], [9.24, 10.5, 6.19], [5.3, 8.61, 4.63], [9.67, 2.49, 6.36]], "O": [[10.15, 8.39, 4.62], [0.17, 5.53, 9.74], [4.8, 8.14, 7.42], [10.78, 1.28, 4.2], [4.94, 3.29, 3.79], [6.69, 1.76, 2.01], [1.68, 6.56, 1.14], [6.18, 8.44, 10.38], [0.7, 8.57, 2.42], [0.06, 4.26, 1.14], [10.41, 7.81, 8.29], [2.65, 10.15, 4.88], [4.34, 5.94, 3.65], [2.87, 7.43, 5.8], [1.78, 9.87, 0.42], [5.1, 5.92, 9.21], [6.32, 10.44, 6.95], [9.88, 6.74, 2.58], [1.08, 0.58, 6.6], [9.46, 2.37, 2.12], [2.91, 4.41, 2.44], [6.83, 5.87, 4.59], [1.27, 1.61, 1.44], [8.16, 4.45, 6.41], [7.71, 6.76, 8.41], [2.23, 1.01, 9.63], [2.55, 9.55, 7.42], [8.06, 1.3, 8.4], [7.61, 2.96, 10.74], [8.25, 9.51, 8.75], [3.24, 8.04, 2.75], [7.46, 5.95, 10.86], [2.76, 4.38, 5.8], [3.75, 7.77, 0.18], [6.45, 2.32, 6.6], [7.87, 8.3, 6.25], [6.9, 0.26, 10.63]], "Si": [[4.52, 4.51, 2.77], [7.97, 2.8, 6.11], [8.83, 9.23, 5.14], [6.89, 5.64, 1.4], [2.57, 10.86, 6.36], [3.15, 7.99, 7.34], [0.05, 7.51, 3.49], [6.09, 9.98, 3.75]]}}, "density": {"method": "The volume that VASP's r²SCAN+rVV10 gave after the learned potential's quench.", "known_error": "It was 4% from the measured density (root mean square) in 45 oxide glasses and dense films.", "g_per_cm3": 3.83}, "thermal_conductivity": {"method": "Calculated by the harmonic theory of Allen and Feldman, in r²SCAN+rVV10 without spin, by our plane-wave PAW DFT code. That relaxed the cell's atoms again at its volume, to 0.003 eV/Å, and found its force constants by perturbation theory, at 500 eV and Γ. They were interpolated to 4×4×4 wavevectors, with the long-ranged forces of the Born charges. A mode's diffusivity sums its couplings to the others by the heat flux, and we gave that sum's delta function a Gaussian's standard deviation of 1.4 meV, which is four spacings of the lower half of the modes. The modes have Bose–Einstein statistics, and the structure is frozen at every temperature. Anharmonicity, the long free paths of sound waves, any electrons' heat and a film's interfaces are left out.", "known_error": "It usually reads low, and it failed its check on films. For about 55 bulk oxide glasses at room temperature, it gave a median 0.8 of the measured value, and 0.65 to 1.1 for eight in ten. About a quarter of those were measured as diffusivities, which we multiplied by our own heat capacities. For 19 oxide and nitride films the median was 0.8 too, but that range was 0.5 to 1.6, and it predicted the changes between one laboratory's films no better than assuming none. In–Zn and In–Ga–Zn oxides read 0.45 to 0.75, and no oxide of Hf or Zr could be checked. Other temperatures are nearly unchecked, and the cold values can be much lower still, as Si₃N₄'s was at 100 K.", "at_300_k_w_per_m_k": 0.888, "along_x_y_and_z_at_300_k_w_per_m_k": [0.918, 0.846, 0.899], "by_temperature_w_per_m_k": {"100 K": 0.372, "150 K": 0.567, "200 K": 0.71, "250 K": 0.813, "300 K": 0.888, "400 K": 0.985, "500 K": 1.04, "600 K": 1.08}}, "dielectric_response": {"method": "Perturbation theory in r²SCAN+rVV10 by our DFT code, on a shifted 2×2×2 mesh, with the ions' part from the harmonic modes at Γ. One soft mode can dominate that part in a cell.", "known_error": "These weren't themselves checked against measurements. In 356 oxide cells both constants were a median 2% above those of a method in VASP, whose static constant erred by about 25% against measured oxides. That one was 1.6 to 1.8 times too high for five of nine films with much La or Zr, and only 0.4 to 0.6 of the four highest measured constants, those of Nb₂O₅, SrTa₂O₆, LaLuO₃ and a bismuth borate.", "electronic_dielectric_constant": 3.41, "static_dielectric_constant": 12.7, "mean_born_charges_e": {"Al": 2.61, "Ba": 2.67, "N": -2.32, "O": -2.02, "Si": 3.04}}, "run_times": ["r²SCAN+rVV10 relaxation, perturbation theory with a field and Allen–Feldman sums in our DFT code (100 atoms): 408 s on 16 vCPUs (AMD EPYC)."]}